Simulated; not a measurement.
{"formula": "Ca2Ag5", "space_group": "Ibam", "property": "electric field gradients and quadrupole couplings", "method": {"name": "r²SCAN", "program": "dft", "known_error": "In our tests on 74 crystals, 83 quadrupole couplings of various elements lay typically 10% from the measured ones, and within 25% four times in five, though small ones can be far off."}, "notes": ["The gradients are for atoms at rest. Vzz is the tensor's principal value of largest size. A coupling is the size of eQVzz/h, for the isotope's tabulated quadrupole moment Q (Stone, IAEA, INDC(NDS)-0833, 2021). A site's number counts its element's sites in the structure's order."], "caution": "Some of these results are doubtful; see the notes after them.", "values": {"sites": {"Ca": {"Vzz_1e21_V_per_m2": 1.15, "asymmetry": 0.96, "Vzz_axis": "at 81° to its shortest bond (to Ag)", "isotope": "43Ca", "quadrupole_coupling_size_MHz": 1.13, "highest_NQR_line_MHz": 0.218}, "Ag1": {"Vzz_1e21_V_per_m2": 4.33, "asymmetry": 0.67}, "Ag2": {"Vzz_1e21_V_per_m2": -2.23, "asymmetry": 0.98}, "Ag3": {"Vzz_1e21_V_per_m2": -6.58, "asymmetry": 0.08}}}, "structure": {"cell": {"a": 7.71, "b": 12.896, "c": 6.118}, "sites": [["Ca", "8j", 0.1882, 0.396, 0], ["Ag", "4a", 0, 0, 0.25], ["Ag", "8g", 0, 0.2226, 0.25], ["Ag", "8j", 0.228, 0.6397, 0]], "relaxed_in": "r²SCAN", "starting_structure": "a calculated one from the Alexandria database"}, "ground_state": {"method": "r²SCAN", "program": "dft", "energy_above_hull_meV_per_atom": 45, "magnetic_order": "none"}, "notes_on_the_results": {"notes": ["At Ag1, Ag2 and Ag3, a coarser mesh of k-points may change the gradient by up to a quarter, or by 0.04 × 10²¹ V/m² where it is small.", "Where the asymmetry is near 1, Vzz's sign and axis say little."]}, "run_times": {"this_property": ["r²SCAN single point with electric field gradients, 2 runs (14 atoms): 8 s (300 k-points) and 14 s (784 k-points) on 16 vCPUs (AMD EPYC)."]}}